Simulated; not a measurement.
{"step": "BF3* → BF2* + F*", "face": "Mo(111)", "about": "Part of a network of reactions for the thermal atomic layer deposition of Mo on itself. The slab was cut from the crystal at rev-vdW-DF2's lattice (a = 3.149 Å), and is 9.7 Å thick, with its lowest 50% of atoms held. In rev-vdW-DF2 its surface energy is 8% above that of the lowest face that was tried, (110). In rev-vdW-DF2's tests of this slab with Cl, CO and an adatom, a finer k-mesh than the energies' moved an energy of adsorption by up to 0.03 eV (1.5%), a wider cell (where the site was the same) by 0.010 eV (0.6%), and more held layers by 0.06 eV (3.7%), where the percentages are of those energies' mean size.", "method": "Plane-wave PAW DFT in our DFT code. rev-vdW-DF2 made the structures and vibrations, from starts that learned potentials proposed, and r²SCAN+rVV10, optB88-vdW and RPBE are single points on those structures. optB88-vdW is close kin to rev-vdW-DF2, so their agreement shows little, and RPBE has no dispersion, so it binds large fragments too weakly. A star marks what is adsorbed. Each fragment is alone in its cell on a clean face, where a film that grows is crowded and rough. Energies are electronic, with no zero-point energy unless they say so. The slab is Mo84, with its lowest 42 atoms held, in a cell of 1.20 nm² by 25 Å, with a dipole correction. Its k-mesh is 2×2 shifted for structures and 3×3 shifted for energies, which are extrapolated from a Gaussian smearing of 0.2 eV. Each energy had a search for lower electronic states. rev-vdW-DF2's also tested for a magnet, and the other methods have spin only where it found one. Wavenumbers are with the slab held still, so by the reduced mass the stretch of a bond to one of its atoms is too low, by up to about half where that atom is much the lighter. Reactants and products are each at their lowest found, and apart, from runs that aren't among those timed here. Free molecules and solids were relaxed in rev-vdW-DF2 too, in cells and meshes of their own, and each method has one cutoff for them and the slab. Atoms count as bonded within 1.22 times the sum of their covalent radii plus 0.1 Å, and hollows of different stacking aren't told apart.", "search": "The learned potential PET-MAD began 18 scans and 40 guesses with the bonds half made, and refined the lowest, which it also tried at 24 other places. Another learned potential climbed from 32 copies of the lowest tops. DFT tried 2 of the lowest paths, and a lower one may exist. Moves between sites and conformers are taken to be faster than the step. One calculator jumped between all these structures, which is the likely cause of any warning on its trajectory's energy.", "known_errors": ["Against 15 barriers of small molecules on Ru, Rh, Ir and NiAl, derived from measurements (three are those of functionals that match molecular beams, one of them RPBE), the mean absolute error was 0.41 eV (46% of the mean size) in rev-vdW-DF2, 0.50 (55%) in r²SCAN+rVV10, 0.35 (39%) in optB88-vdW and 0.16 (18%) in RPBE. On average rev-vdW-DF2 put the 7 from the gas 0.56 eV (77%) too low, the 5 splittings on the surface 0.29 eV (31%) too low and the 3 recombinations 0.28 eV (22%) too high. In rev-vdW-DF2, 29 differences between them of over 0.2 eV (0.87 on average) were 58% off, and 86% had the right sign. So rev-vdW-DF2 missed our pass mark (0.2 eV and 25%, with differences under 50% off and 85% right in sign). RPBE met it. Trends between faces are barely tested. No measured case had a halogen, a precursor or a large ligand, or was on Mo or a silicide.", "A random 162 steps were searched again on PET-MAD alone, about three times as hard and from another seed. In rev-vdW-DF2 its top was over 0.1 eV lower (about 14% of a typical barrier) in 24, and that much higher in 11. Only 10 of the lower ones were converged saddles that lead to the products, and those were at most 0.5 eV lower.", "As a test of the program alone, VASP made r²SCAN+rVV10 single points on the same structures for 1099 steps of smaller fragments without spin. Its barriers differed from our DFT code's by a mean 0.004 eV (0.6% of their mean size), and by at most 0.03."], "outcome": "The top is a saddle that was converged on DFT's forces, with a negative curvature along its mode. DFT relaxations from its two sides gave the structures before and after it. Those could stop at 0.05 eV/Å, so either may be a shelf and no true minimum.", "top_above_the_reactants_eV": {"rev-vdW-DF2": 0.33, "r²SCAN+rVV10": 0.38, "optB88-vdW": 0.32, "RPBE": 0.25, "range": "0.13 eV, 41% of their mean size (0.06 eV without RPBE)"}, "top_above_the_free_molecule_eV": {"rev-vdW-DF2": -0.84, "r²SCAN+rVV10": -1.08, "optB88-vdW": -0.91, "RPBE": -0.27, "range": "0.81 eV, 105% of their mean size (0.24 eV without RPBE)", "signs": "agree"}, "reaction_energy_eV": {"rev-vdW-DF2": 0.18, "r²SCAN+rVV10": 0.24, "optB88-vdW": 0.18, "RPBE": 0.0, "range": "0.24 eV, 160% of their mean size (0.06 eV without RPBE)", "signs": "too near zero to tell"}, "rates": {"about": "By transition-state theory, at kT/h over the highest in free energy of the top and the two sides, with no tunnelling, diffusion or count of equivalent paths. Where two fragments meet, a constant is per site, and is to be multiplied by both coverages. The adsorbate's atoms vibrate harmonically on a rigid slab, with imaginary modes and those under 50 cm⁻¹ raised to that, which understates the entropy of what is loosely bound.", "°C": [200, 300, 400], "forward": {"rev-vdW-DF2_zero_point_change_to_the_top_eV": -0.03, "rev-vdW-DF2_prefactor_over_the_top_at_300_°C_per_s": "1.3e+13", "log10_rate_constant_per_s": {"rev-vdW-DF2": [9.8, 10.4, 10.9], "r²SCAN+rVV10": [9.3, 10.0, 10.5], "optB88-vdW": [10.0, 10.6, 11.0], "RPBE": [10.7, 11.2, 11.5], "range": [1.4, 1.2, 1.0], "range_without_RPBE": [0.7, 0.6, 0.5]}}, "backward": {"rev-vdW-DF2_zero_point_change_to_the_top_eV": 0.0, "rev-vdW-DF2_prefactor_over_the_top_at_300_°C_per_s": "1.2e+12", "log10_rate_constant_per_s": {"rev-vdW-DF2": [10.5, 10.8, 11.0], "r²SCAN+rVV10": [10.6, 10.9, 11.0], "optB88-vdW": [10.6, 10.9, 11.1], "RPBE": [9.5, 9.9, 10.3], "range": [1.1, 1.0, 0.8], "range_without_RPBE": [0.1, 0.1, 0.1]}}, "from_the_gas": {"about": "Of an ideal gas that is trapped at every collision, and then either leaves or takes this step, on 15 sites a nm².", "collisions_per_site_and_s_at_10_Pa": [9800.0, 8900.0, 8200.0], "log10_chance_per_collision": {"rev-vdW-DF2": [0.0, 0.0, 0.0], "r²SCAN+rVV10": [0.0, 0.0, 0.0], "optB88-vdW": [0.0, 0.0, 0.0], "RPBE": [-0.5, -0.8, -1.0], "range": [0.5, 0.8, 1.0], "range_without_RPBE": [0.0, 0.0, 0.0]}}}, "in_rev-vdW-DF2": {"apart": {"BF3*": "F to 1 Mo (×3); B to 1 Mo", "F*": "F to 1 Mo", "BF2*": "F to 1 Mo (×2); B to 3 Mo"}, "along_the_path": {"before": {"eV_against_the_top_on_the_structures_mesh": -0.33, "parting_F1–B2_Å": 1.46, "bonded": "F to 1 Mo (×3); B to 1 Mo"}, "top": {"eV_against_the_top_on_the_structures_mesh": 0.0, "parting_F1–B2_Å": 2.02, "bonded": "F to 1 Mo (×3); B to 1 Mo"}, "after": {"eV_against_the_top_on_the_structures_mesh": -0.22, "parting_F1–B2_Å": 3.32, "bonded": "F to 1 Mo (×3); B to 3 Mo"}}, "at_the_top": {"bonds_to_the_slab_Å": {"F1–Mo(s)": [1.99], "B2–Mo(s)": [2.25], "F3–Mo(s)": [2.49], "F4–Mo(s)": [2.48]}, "own_bonds_Å": {"B2–F3": 1.39, "B2–F4": 1.39}, "bader_charge_e": -1.06, "bader_charges_e": {"F1": -0.69, "B2": 1.32, "F3": -0.85, "F4": -0.85}, "work_function_eV": {"clean": 4.27, "with_it": 4.69}, "d_band_centre_of_the_bonded_atoms_when_clean_eV": -0.12, "largest_move_of_a_slab_atom_Å": 0.17, "wavenumbers_cm-1": "246i 75 84 96 157 217 235 326 476 548 964 1014", "structure_Å": "F1 0.00 0.00 2.02; B2 1.91 -0.37 1.47; F3 2.06 -1.56 2.17; F4 2.49 0.69 2.17; Mo(s) -0.69 0.13 0.16; Mo(s) 1.76 -0.34 -0.77; Mo(s) 2.61 -2.77 0.06; Mo(s) 3.45 1.60 0.07"}}, "notes": ["No barrier was sought between the gas and its adsorbed state."], "run_times": ["a search for a fragment's poses with the learned potential PET-MAD (88 atoms): 455 s on 16 vCPUs (AMD EPYC).", "a search for a step's saddles with the learned potential PET-MAD (88 atoms): 560 s on 16 vCPUs (AMD EPYC).", "rev-vdW-DF2 search for a saddle and its ends in our DFT code, with the learned potential PET-MAD choosing the steps (88 atoms): 885 s on 16 vCPUs (AMD EPYC).", "rev-vdW-DF2 relaxation of a slab in our DFT code (84 atoms): 71 s on 16 vCPUs (Intel Xeon).", "rev-vdW-DF2 single point on a slab in our DFT code, with a search for lower electronic states, 3 runs (84 to 88 atoms): 55 to 929 s each on 16 vCPUs (AMD EPYC, Intel Xeon).", "r²SCAN+rVV10 single point on a slab in our DFT code, with a search for lower electronic states, 2 runs (84 to 88 atoms): 183 to 268 s each on 16 vCPUs (AMD EPYC).", "optB88-vdW single point on a slab in our DFT code, with a search for lower electronic states, 2 runs (84 to 88 atoms): 81 to 198 s each on 16 vCPUs (Intel Xeon).", "RPBE single point on a slab in our DFT code, with a search for lower electronic states, 2 runs (84 to 88 atoms): 134 to 168 s each on 16 vCPUs (AMD EPYC, Intel Xeon).", "searches for saddles and their ends with a learned potential, and not DFT (88 atoms): 19 s on one shared H100.", "rev-vdW-DF2 force constants of an adsorbate by finite differences in our DFT code (88 atoms): 467 s on 16 vCPUs (AMD EPYC)."]}